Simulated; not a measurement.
{"formula": "Sc4SeS4", "space_group": "C2/m", "property": "Bader charges", "method": {"name": "r²SCAN, with Bader's analysis of the density", "program": "our DFT code", "known_error": "In our tests on over 100 crystals, our DFT code's and VASP's mean charges of an element differed by 0.01 e in the median, and by about 0.3 e at most, in perchlorates, where our DFT code's match a calculation with all the electrons."}, "notes": ["Sites are numbered by element in the order of the structure's list, and are given only where an element's atoms differ by 0.05 e or more.", "A Bader charge is not an oxidation state: in a salt it's usually smaller, and in an alloy it also counts how the atoms share the space.", "Our own script averages the atoms' charges, and gives any maximum of the density on a bond between two like atoms of a non-metal or metalloid to those atoms.", "Electrons between the atoms, as in an electride, count as an atom's unless the density has a maximum there."], "values": {"mean_charges_e": {"Sc": 1.74, "Se": -1.43, "S": -1.39}, "charges_of_unlike_sites_e": {"S1": -1.45, "S2": -1.32}, "mean_basin_volumes_Å3": {"Sc": 10.6, "Se": 27.8, "S": 28.2}}, "structure": {"cell": {"a": 12.435, "b": 3.709, "c": 9.168, "beta": 120.13}, "sites": [["Sc", "4i", 0.2099, 0, 0.3132], ["Sc", "4i", 0.3986, 0, 0.1137], ["Se", "2a", 0, 0, 0], ["S", "4i", 0.2037, 0, 0.8035], ["S", "4i", 0.3955, 0, 0.6059]], "relaxed_in": "r²SCAN", "starting_structure": "a calculated one from the Alexandria database"}, "ground_state": {"method": "r²SCAN", "program": "our DFT code", "energy_above_hull_meV_per_atom": 43, "magnetic_order": "none"}, "run_times": {"this_property": ["Our DFT code, r²SCAN single point with Bader charges (9 atoms, 525 k-points): 12 s on 16 vCPUs (Intel Xeon)."]}}